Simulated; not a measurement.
{"formula": "Cs2ZnO2", "space_group": "P2_1/c", "property": "effective masses", "method": {"name": "r²SCAN without spin–orbit coupling or phonons, as the bare bands' conductivity masses, averaged over each edge's carriers at 300 K", "program": "The DFT code and BoltzTraP2 26.3.1", "known_error": "We have no test on bands as narrow as its holes', whose masses depend strongly on the functional, and whose real carriers often hop as small polarons, while in our tests the electrons' masses of 12 semiconductors were 8% off HSE06's."}, "notes": ["A carrier's mass is the harmonic mean over directions.", "The distance to the next band is the least at one k-point, among the states within 0.1 eV of the edge.", "A density-of-states mass gives the effective density of states at 300 K, and can lie under the conductivity mass where a band isn't parabolic.", "Coordinates of k are in the reciprocal axes of the conventional cell.", "The remaining notes are on the crystal's structure and ground state.", "The gap of an oxide of Zn, Cd, In or tetravalent Sn in r²SCAN is often half the real one."], "caution": "Some of these results are doubtful; see the notes after them.", "structure": {"cell": {"a": 9.866, "b": 6.62, "c": 16.411, "beta": 117.3}, "sites": [["Cs", "4e", 0.0716, 0.0761, 0.1207], ["Cs", "4e", 0.1778, 0.5895, 0.2593], ["Cs", "4e", 0.3554, 0.6748, 0.5239], ["Cs", "4e", 0.4255, 0.1391, 0.6617], ["Zn", "4e", 0.0851, 0.0553, 0.4599], ["Zn", "4e", 0.2536, 0.1326, 0.3721], ["O", "4e", 0.1186, 0.588, 0.8614], ["O", "4e", 0.1302, 0.6175, 0.069], ["O", "4e", 0.2287, 0.2235, 0.9677], ["O", "4e", 0.3556, 0.1905, 0.3053]], "relaxed_in": "r²SCAN", "starting_structure": "a calculated one from the Materials Project"}, "values": {"electron_mass_mₑ": 0.42, "electron_masses_by_direction_mₑ": {"at 17° from [10−1]": 0.38, "along b": 0.43, "at 14° from [101]": 0.45}, "electron_density_of_states_mass_mₑ": 0.41, "effective_density_of_conduction_states_at_300_K_per_cm3": 6.6e+18, "conduction_bottom_at": "Γ", "distance_to_the_next_conduction_band_eV": 0.67, "hole_mass_mₑ": 15, "hole_masses_by_direction_mₑ": {"at 7° from [10−1]": 10, "at 23° from [101]": 16, "along b": 26}, "hole_density_of_states_mass_mₑ": 9.8, "effective_density_of_valence_states_at_300_K_per_cm3": 7.7e+20, "valence_top_at": "zone-boundary point k = (0.5, 0, 0)", "distance_to_the_next_valence_band_eV": 0.0}, "ground_state": {"method": "r²SCAN", "program": "dft", "energy_above_hull_meV_per_atom": 0, "magnetic_order": "none"}, "notes_on_the_results": {"notes": ["A check of the slopes at some points suggests that the interpolation makes the holes about 10% too heavy."]}, "run_times": {"this_property": ["r²SCAN single point with band energies, 6 runs (40 atoms, 12 k-points): from 18 s (bands at 17 k-points) to 2.4 min (bands at 320 k-points) on 16 vCPUs (AMD EPYC), summing to 6.9 min.", "BoltzTraP2, band interpolation and Boltzmann transport (40 atoms, 13 bands, 271 irreducible k-points): 9 s on 4 vCPUs (Intel Xeon).", "Together these used 1.8 vCPU-hours."]}}